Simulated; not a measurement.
{"formula": "NbB", "space_group": "Cmcm", "property": "sound speeds, the Debye temperature, and rough estimates of the thermal conductivity", "method": {"name": "Christoffel's equation for sound, starting from the crystal as relaxed in r²SCAN+D4", "program": "dft", "run_in": "r²SCAN+D4", "by_quantity": ["Debye temperature, longitudinal speed of sound, transverse speed of sound: r²SCAN+D4, from the elastic constants"], "in_general": "The elastic constants, from strained cells in the ground state's own method, give the speeds and the Debye temperature. Cahill's model gives the conductivity of a glass, and Slack's formula a rough one for the crystal, with no scattering calculated and the anharmonicity guessed from Poisson's ratio. In our test on 51 measured crystals, with r²SCAN's elastic constants, Slack's was typically off by a factor of 2.6, either way. The ground state's own program gives the stresses. Our own scripts fit the elastic constants to them, and apply the published formulas."}, "structure": {"cell": {"a": 3.29, "b": 8.718, "c": 3.162}, "sites": [["Nb", "4c", 0, 0.1452, 0.25], ["B", "4c", 0, 0.4414, 0.25]], "relaxed_in": "r²SCAN+D4", "starting_structure": "a measured one from the Crystallography Open Database"}, "values": {"longitudinal_sound_speed_of_a_polycrystal_in_km/s": 8.61, "shear_sound_speed_of_a_polycrystal_in_km/s": 5.31, "Debye_mean_of_the_sound_speeds_in_km/s": 5.85, "highest_sound_speed_in_any_direction_in_km/s": 9.0, "lowest_sound_speed_in_any_direction_in_km/s": 4.89, "acoustic_impedance_of_a_polycrystal_in_MRayl": 65.4, "Debye_temperature_from_the_elastic_constants_in_K": 776, "least_lattice_thermal_conductivity_at_300_K_by_Cahill's_model_in_W/(m_K)": 1.51, "lattice_thermal_conductivity_at_300_K_by_Slack's_formula_in_W/(m_K)": null}, "notes_on_the_results": {"notes": ["Sound, from the elastic constants by the DFT code's r²SCAN+D4: in a polycrystal 8.61 km/s lengthwise and 5.31 in shear, from a bulk modulus of 277 GPa, a shear modulus of 215 GPa and a density of 7.60 g/cm³. Its acoustic impedance is 65.4 MRayl.", "The three waves' speeds in km/s are 8.19, 5.85 and 5.41 along a; 8.56, 5.41 and 5.15 along b; 8.59, 5.85 and 5.15 along c. Over all directions they range from 4.89 to 9.00.", "Debye temperature: 776 K, from a mean speed of 5.85 km/s, which is over the single crystal's directions and weights the slowest waves most.", "Cahill's model gives 1.51 W/(m K) at 300 K for the conductivity that its lattice would have as a glass, which is roughly the least that it could have.", "In r²SCAN+D4 it is a metal, whose electrons carry and scatter heat, so Slack's estimate is left out.", "A scan of these strained cells with the program dftd4 found no sharp step in D4."]}, "run_times": {"this_calculation": ["r²SCAN+D4 relaxation in a fixed cell for the elastic constants, 7 runs (4 atoms, 11,132 k-points): from 9 s (1 step) to 1.9 min (5 steps) on 16 vCPUs, summing to 7.5 min.", "dftd4, D4 dispersion coefficients under strain (4 atoms): 1 s on 4 vCPUs (AMD EPYC).", "Together these used 2.0 vCPU-hours."]}}